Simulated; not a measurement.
{"fragment": "Co(acac)3", "formula": "CoC15H21O6", "abbreviations": {"acac": "acetylacetonate, C5H7O2"}, "face": "CoSi₂(110)", "about": "Part of a network of reactions for the thermal atomic layer deposition of CoSi2 on itself. The slab was cut from the crystal at rev-vdW-DF2's lattice (a = 5.349 Å), and is 7.6 Å thick, with its lowest 60% of atoms held and Co and Si outermost. In rev-vdW-DF2 its surface energy is 16% above that of the lowest face that was tried, (111), at chemical potentials midway between those of the film's equilibria with its two neighbouring solids. In rev-vdW-DF2's tests of this slab with Cl, CO and an adatom, a finer k-mesh than the energies' moved an energy of adsorption by up to 0.03 eV (1.8%), a wider cell (where the site was the same) by 0.02 eV (1.3%), and more held layers by 0.03 eV (1.8%), where the percentages are of those energies' mean size.", "method": "Plane-wave PAW DFT. rev-vdW-DF2 made the structures and vibrations, from starts that learned potentials proposed, and r²SCAN+rVV10, optB88-vdW and RPBE are single points on those structures. optB88-vdW is close kin to rev-vdW-DF2, so their agreement shows little, and RPBE has no dispersion, so it binds large fragments too weakly. A star marks what is adsorbed. Each fragment is alone in its cell on a clean face, where a film that grows is crowded and rough. Energies are electronic, with no zero-point energy unless they say so. The slab is Co40Si80, with its lowest 72 atoms held, in a cell of 1.62 nm² by 27.5 Å, with a dipole correction. Its k-mesh is 2×2 shifted for structures and 2×2 shifted for energies, which are extrapolated from a Gaussian smearing of 0.2 eV. Each energy had a search for lower electronic states. rev-vdW-DF2's also tested for a magnet, and the other methods have spin only where it found one. Free molecules and solids were relaxed in rev-vdW-DF2 too, in cells and meshes of their own, and each method has one cutoff for them and the slab. Atoms count as bonded within 1.22 times the sum of their covalent radii plus 0.1 Å, and hollows of different stacking aren't told apart. Wavenumbers are with the slab held still, so by the reduced mass the stretch of a bond to one of its atoms is too low, by up to about half where that atom is much the lighter.", "search": "The learned potential PET-MAD relaxed 112 starts, which were made by bringing the free molecule down onto the face, so a form that lies behind a barrier isn't among them. It then tried 96 changes to the lowest. Another learned potential relaxed 144 more starts. DFT relaxed 3 of the proposed structures. Its metal stayed off the slab. ", "known_errors": ["Against 9 binding energies of H, O and small molecules on Ru, Rh and Ir, derived from measurements, the mean absolute error was 0.33 eV (29% of the mean size) in rev-vdW-DF2, 0.49 (43%) in r²SCAN+rVV10, 0.33 (29%) in optB88-vdW and 0.29 (25%) in RPBE. In rev-vdW-DF2, all of them were too strong. RPBE's error is mostly that of NH₃ and two alkanes, which it binds too weakly or not at all. In rev-vdW-DF2, 7 differences between them of over 0.2 eV (0.61 on average) were 25% off, and 100% had the right sign. So rev-vdW-DF2 missed our pass mark (0.2 eV and 25%, with differences under 50% off and 85% right in sign). Trends between faces are barely tested. No measured case had a halogen, a precursor or a large ligand, or was on Mo or a compound.", "In all 26 whole reactions that were checked against tabulated enthalpies (of metal halides, carbonyls and RuO₄), all four methods put the way from the gaseous precursor to the film too far uphill, by a mean 1.6 to 1.9 eV a molecule (47% to 57% of the mean size). Their spread doesn't show this error, and how it's shared among the steps is unknown.", "A random 75 early fragments were searched again, about three times as hard and from another seed. In rev-vdW-DF2 that found a state over 0.1 eV lower (3% of a mean formation energy) in 6 of them, by at most 0.8 eV. The larger ones among them had had about 50 to 65 starts on PET-MAD, where later ones have 112."], "adsorption_energy_eV": {"reaction": "Co(acac)3(g) → Co(acac)3*", "rev-vdW-DF2": -1.95, "r²SCAN+rVV10": -2.53, "optB88-vdW": -2.01, "RPBE": 1.55, "range": "4.08 eV, 203% of their mean size (0.58 eV without RPBE)", "signs": "differ, but only by RPBE's"}, "formation_energy_eV": {"reaction": "Co(solid) + 15 CH4(g) + 6 H2O(g) → Co(acac)3* + 25.5 H2(g)", "rev-vdW-DF2": 14.02, "r²SCAN+rVV10": 15.15, "optB88-vdW": 13.31, "RPBE": 20.69, "range": "7.38 eV, 47% of their mean size (1.84 eV without RPBE)", "signs": "agree"}, "desorption": {"about": "Whole, by detailed balance with an ideal gas, assuming that every collision sticks with no barrier, on 15 sites a nm². It may react sooner. The adsorbate's atoms vibrate harmonically on a rigid slab, with imaginary modes and those under 50 cm⁻¹ raised to that, which understates the entropy of what is loosely bound.", "°C": [200, 300, 400], "rev-vdW-DF2_zero_point_change_on_adsorbing_eV": -0.07, "free_energy_of_adsorption_at_10_Pa_eV": {"rev-vdW-DF2": [-0.15, 0.24, 0.62], "r²SCAN+rVV10": [-0.74, -0.35, 0.04], "optB88-vdW": [-0.21, 0.18, 0.57]}, "log10_rate_constant_per_s": {"rev-vdW-DF2": [2.0, 5.7, 8.2], "r²SCAN+rVV10": [-4.2, 0.5, 3.8], "optB88-vdW": [1.4, 5.2, 7.8], "range": [6.2, 5.2, 4.4]}, "unbound_at_this_structure_or_too_weakly_bound_for_a_rate_in": ["RPBE"]}, "in_rev-vdW-DF2": {"bonded": "C to 1 Co (×3); O to 1 Si (×2); C to 1 Si (×2); O to 1 Co", "bonds_to_the_slab_Å": {"C6–Co(s)": [2.11], "O7–Si(s)": [1.79], "C8–Co(s)": [2.14], "C10–Si(s)": [2.0], "O15–Co(s)": [1.98], "C34–Si(s)": [1.95], "O35–Si(s)": [1.8], "C36–Co(s)": [2.17]}, "own_bonds_Å": {"C2–C6": 1.5, "Co1–O7": 2.01, "C6–O7": 1.45, "C6–C8": 1.42, "C8–C10": 1.52, "C10–C11": 1.51, "Co1–O15": 1.92, "C10–O15": 1.43, "C16–C20": 1.5, "Co1–O21": 1.86, "C20–O21": 1.28, "C20–C22": 1.4, "C22–C24": 1.4, "C24–C25": 1.51, "Co1–O29": 1.88, "C24–O29": 1.28, "C30–C34": 1.52, "Co1–O35": 2.03, "C34–O35": 1.47, "C34–C36": 1.51, "C36–C38": 1.43, "C38–C39": 1.51, "Co1–O43": 1.93, "C38–O43": 1.27}, "bader_charge_e": -2.64, "bader_charges_e": {"Co1": 1.37, "C2": 0.04, "C6": 0.29, "O7": -1.23, "C8": -0.13, "C10": -0.01, "C11": 0.03, "O15": -0.97, "C16": 0.02, "C20": 0.75, "O21": -1.05, "C22": -0.05, "C24": 0.73, "C25": 0.02, "O29": -1.06, "C30": 0.02, "C34": -0.15, "O35": -1.22, "C36": -0.18, "C38": 0.77, "C39": 0.01, "O43": -1.09}, "work_function_eV": {"clean": 5.1, "with_it": 3.74}, "d_band_centre_of_the_bonded_atoms_when_clean_eV": -1.15, "largest_move_of_a_slab_atom_Å": 0.24, "wavenumbers_cm-1": "33 48 59 73 84 86 95 103 110 125 134 145 165 175 179 185 205 215 220 227 242 244 250 257 260 264 272 277 284 321 337 346 358 376 381 397 430 435 438 455 462 489 503 504 540 549 597 603 619 635 652 666 681 698 730 735 750 758 778 822 901 902 936 939 941 983 988 1002 1008 1009 1015 1016 1018 1022 1028 1029 1081 1112 1132 1132 1178 1181 1213 1271 1339 1344 1345 1346 1347 1347 1361 1392 1399 1408 1411 1413 1414 1416 1418 1419 1422 1427 1429 1439 1453 1474 1509 1544 2919 2923 2936 2938 2952 2954 2960 2992 2992 3000 3000 3001 3008 3008 3012 3022 3042 3052 3052 3060 3120", "poses_and_their_eV_above_it_on_the_structures_mesh": [["C to 1 Co (×3); O to 1 Si (×2); C to 1 Si (×2); O to 1 Co", 0.0], ["C to 1 Co (×2); O to 1 Si; C to 1 Si (×2); O to 1 Co", 0.33], ["C to 1 Si (×2); O to 1 Si (×2); C to 1 Co (×2); C to 1 Co and 1 Si; O to 1 Co and 1 Si", 0.59]], "structure_Å": "Co1 0.00 0.00 2.71; C2 -2.45 -2.80 2.80; H3 -3.40 -2.50 2.34; H4 -2.50 -3.87 3.04; H5 -2.32 -2.23 3.74; C6 -1.28 -2.51 1.90; O7 -1.21 -1.10 1.56; C8 -0.02 -3.15 2.03; H9 0.01 -4.09 2.60; C10 1.33 -2.47 1.89; C11 2.39 -3.01 2.82; H12 2.43 -4.11 2.78; H13 2.18 -2.70 3.86; H14 3.38 -2.61 2.53; O15 1.36 -1.04 1.86; C16 2.95 1.66 5.11; H17 2.62 2.70 5.05; H18 3.78 1.55 4.38; H19 3.33 1.45 6.11; C20 1.83 0.74 4.72; O21 1.29 1.02 3.59; C22 1.44 -0.32 5.55; H23 1.94 -0.44 6.51; C24 0.47 -1.26 5.19; C25 0.08 -2.37 6.13; H26 0.22 -3.34 5.64; H27 -0.99 -2.28 6.38; H28 0.67 -2.34 7.06; O29 -0.16 -1.29 4.07; C30 0.13 3.63 2.68; H31 -0.33 4.63 2.72; H32 1.19 3.77 2.39; H33 0.09 3.18 3.68; C34 -0.61 2.78 1.66; O35 0.09 1.52 1.37; C36 -2.07 2.54 1.99; H37 -2.59 3.49 2.21; C38 -2.41 1.58 3.00; C39 -3.80 1.56 3.57; H40 -4.31 0.64 3.23; H41 -4.39 2.42 3.25; H42 -3.74 1.51 4.67; O43 -1.60 0.74 3.50; Co(s) -0.93 -3.63 0.16; Si(s) -0.77 -1.31 -0.16; Si(s) 1.27 -2.93 -0.05; Co(s) 1.44 -0.62 -0.08; Si(s) -0.94 3.53 -0.10; Si(s) 1.28 1.68 0.02; Co(s) -3.14 2.53 0.11"}, "run_times": ["a search for a fragment's poses with the learned potential PET-MAD (163 atoms): 3,855 s on 16 vCPUs (Intel Xeon).", "relaxations with a learned potential, and not DFT (163 atoms): 65 s on one shared H100.", "rev-vdW-DF2 relaxation of a slab, 4 runs (120 to 163 atoms): 55 to 2,160 s each on 16 vCPUs (AMD EPYC, Intel Xeon).", "rev-vdW-DF2 single point on a slab, with a search for lower electronic states, 3 runs (120 to 163 atoms): 70 to 1,164 s each on 16 vCPUs (AMD EPYC, Intel Xeon).", "r²SCAN+rVV10 single point on a slab, with a search for lower electronic states, 2 runs (120 to 163 atoms): 239 to 324 s each on 16 vCPUs (AMD EPYC, Intel Xeon).", "optB88-vdW single point on a slab, with a search for lower electronic states, 2 runs (120 to 163 atoms): 33 to 91 s each on 16 vCPUs (AMD EPYC, Intel Xeon).", "RPBE single point on a slab, with a search for lower electronic states, 2 runs (120 to 163 atoms): 49 s each on 16 vCPUs (AMD EPYC).", "rev-vdW-DF2 force constants of an adsorbate by finite differences in the DFT code, 8 runs (163 atoms): 863 to 1,496 s each on 16 vCPUs (AMD EPYC, Intel Xeon)."]}